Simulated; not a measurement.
{"formula": "K2EuCuCl6", "space_group": "P-1", "property": "magnetic ground state among collinear orders", "method": {"name": "r²SCAN+U+rVV10 (U = 3 eV on Cu)", "program": "dft", "known_error": "It can choose the wrong order, or give one to a crystal that really has none, and on three antiferromagnets of divalent Cu in our tests, r²SCAN with a U made the strongest coupling 1.3 to 1.9 times the measured one. Its competing phases and elements may have used any of our builds. Put on one zero, their energies agreed within 0.13 meV per atom in nine of ten, but about one magnetic run in fifty ended in another state."}, "notes": ["The moments are spins alone, and a site's is that within a sphere whose radius is about 0.4 of its atom's shortest bond.", "A label such as Cl3 counts that element's sites, in the structure's order.", "The polarisation is averaged over about 0.1 eV.", "r²SCAN can make the volume of a compound of divalent Eu 5% too small.", "With a U, an order of the d orbitals can distort a crystal far more than it really does."], "caution": "Some of these results are doubtful; see the notes after them.", "structure": {"cell": {"a": 6.893, "b": 7.029, "c": 7.294, "alpha": 118.4, "beta": 117.58, "gamma": 90.43}, "sites": [["K", "2i", 0.2487, 0.7388, 0.4948], ["Eu", "1a", 0, 0, 0], ["Cu", "1e", 0.5, 0.5, 0], ["Cl", "2i", 0.1937, 0.3301, 0.989], ["Cl", "2i", 0.2388, 0.2781, 0.5001], ["Cl", "2i", 0.3512, 0.8145, 0.0351]], "relaxed_in": "r²SCAN+U+rVV10 (U = 3 eV on Cu)", "starting_structure": "a calculated one from the Materials Project"}, "values": {"magnetic_order": "ferrimagnetic", "kind_of_order_is_decided_in_this_method": false, "net_moment_μB_per_formula_unit": 6.0, "magnetisation_T": 0.27, "site_moments_μB": {"Eu": 6.42, "Cu": -0.32, "Cl3": -0.05, "Cl1": -0.05}, "spin_polarisation_at_fermi_level_percent": 100, "whole_band_gap_of_the_insulating_spin_eV": 4.98, "list_of_orders": [{"order": "the ground state's order (spins opposed in none of the Cu–Cu pairs at 7.10 Å, none at 7.17 Å and all of the Cu–Eu pairs at 4.90 Å)", "energy_meV_per_magnetic_atom": 0}, {"order": "spins opposed in half of the Cu–Cu pairs at 7.10 Å, half at 7.17 Å and all of the Cu–Eu pairs at 4.90 Å", "energy_meV_per_magnetic_atom": 9.3}, {"order": "spins opposed in all of the Cu–Cu pairs at 7.10 Å, all at 7.17 Å and all of the Cu–Eu pairs at 4.90 Å", "energy_meV_per_magnetic_atom": 9.6}]}, "ground_state": {"method": "r²SCAN+U+rVV10", "program": "dft", "energy_above_hull_meV_per_atom": 38}, "notes_on_the_results": {"notes": ["By their coarse meshes of k-points, the list's energies can be several meV off.", "The crystal's relaxation began in space group Fm-3m with 10 atoms in the primitive cell, and didn't keep that symmetry.", "The magnetic order is undecided, since the lowest states are too close to rank with confidence. One of them has opposed spins and no net moment, and the values are for another.", "This is the lowest state found from nine collinear starts. The list's distances and energies, per Eu, are from rougher runs with fewer k-points, on the structure to which parallel spins first relaxed. With the two compared states relaxed and with the full k-points, this state lies 83 meV per Eu below parallel spins. The list leaves out further states, from +18.8 up.", "This order ends lower than in the list, after a relaxation that strains the crystal by up to 5.9% and shifts atoms by up to 0.35 Å.", "The electrons with a U may settle in several states, and this is the lowest that a search found in this cell. The orbitals with a U have less symmetry than the starting structure, and the atoms were free to follow.", "It is a half-metal, with its gap in the minority spin. r²SCAN puts europium's filled 4f states too high, which often closes a gap, and then makes its magnetic order and spin polarisation unreliable. In that functional the crystal's electrons nearly fill whole bands, so the real one may well be a semiconductor.", "The search for the ground state has two passes, and its times and messages cover both. That descent is used where it ends clearly lower. The competing phases had no such descent, so a magnetic one may have a lower state too, which would raise the crystal against it. Other runs, those with parallel spins too, may have ended in higher fillings of the orbitals with no warning, so the differences between the magnetic orders can be off either way.", "The filling of the orbitals can lower the symmetry, and so split sites and k-points that would be equivalent. The space group, polarity and names of k-points here are those of the structure with any slight distortion averaged out."]}}